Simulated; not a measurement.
{"series": "Exchange of hydroxide, oxide or water for C₆H₆O₃, to give W(VI) with 1 × maltolate, at a net charge of q", "what_changes": "the net charge q, by protons", "about": "These values are gathered from the members' own records, and the series may have further members that aren't given here. A pair of members is compared in the methods that have both. The methods disagree on it if two put it in opposite orders, each by more than any stated margin, and it's otherwise too close to tell if one is within that margin. Signs are counted likewise. A percentage is null where the mean size is within the margin. Agreement between methods doesn't show that they're right.", "quantities": [{"quantity": "log₁₀ K of exchange, with 12 outer waters", "methods_and_checks": ["Single points in def2-TZVPD and SMD water, with any CCSD(T) in a local approximation (DLPNO) and near its basis limit, on B3LYP-D4's structures and vibrations of the lowest forms that a learned potential proposed, at 25 °C. Any CCSD(T) has ωB97M-V's outer waters. All methods share their arrangements, which scatter by about 6 kJ/mol a solute, so small differences between members may be chance. We found too few measured constants of this sort to check it. As a rough guide, this is the check of our binding constants. Against 553 binding constants that were measured, or follow from measured constants, ωB97M-V's values with 12 outer waters were 2.5 powers of ten off on average (50% of their mean size), with a mean error of +1.8.", "The local approximation can err more for a metal's oxo ions than for other species. On seven such reactions it was within 0.04 eV of canonical CCSD(T) for four, and off by 1.0, 2.2 and 2.3 powers of ten for the rest, the last being for HMnO₄'s pKa with no outer waters, which it puts at −2.0 against the canonical −4.3 (about 50% off)."], "members": [{"member": "q = 0", "note": "[WO₂(OH)₂(H₂O)₂] + C₆H₆O₃ ⇌ [WO₂(C₆H₅O₃)(OH)(H₂O)] + 2 H₂O.", "ωB97M-V": 7.1, "PBE0-D3(BJ)": 7.9, "r²SCAN-D4": 7.3, "CCSD(T)": 7.7}, {"member": "q = −1", "note": "[WO₃(OH)]⁻ + C₆H₆O₃ ⇌ [WO₂(C₆H₅O₃)(OH)₂]⁻.", "ωB97M-V": 7.0, "PBE0-D3(BJ)": 3.2, "r²SCAN-D4": 5.9, "CCSD(T)": 6.6}, {"member": "q = −2", "note": "[WO₄]²⁻ + C₆H₆O₃ ⇌ [WO₃(C₆H₅O₃)(OH)]²⁻.", "ωB97M-V": 1.9, "PBE0-D3(BJ)": -0.8, "r²SCAN-D4": 2.4, "CCSD(T)": 2.7}], "agreement": {"margin": 0.5, "all methods": {"on_each_member's_sign": {"agree": 2, "disagree": 1}, "on_each_pair's_order": {"agree": 2, "disagree": 0, "too_close_to_tell": 1}}, "PBE0-D3(BJ) against ωB97M-V": {"on_each_member's_sign": {"agree": 2, "disagree": 1}, "on_each_pair's_order": {"agree": 2, "disagree": 0, "too_close_to_tell": 1}, "mean_difference": -1.9, "mean_absolute_difference_as_percent_of_the_mean_size": 45.6, "mean_absolute_difference_in_changes_between_members_as_percent_of_their_mean_size": 88.5}, "r²SCAN-D4 against ωB97M-V": {"on_each_member's_sign": {"agree": 3, "disagree": 0}, "on_each_pair's_order": {"agree": 2, "disagree": 0, "too_close_to_tell": 1}, "mean_difference": -0.133, "mean_absolute_difference_as_percent_of_the_mean_size": 11.2, "mean_absolute_difference_in_changes_between_members_as_percent_of_their_mean_size": 30.8}, "CCSD(T) against ωB97M-V": {"on_each_member's_sign": {"agree": 3, "disagree": 0}, "on_each_pair's_order": {"agree": 2, "disagree": 0, "too_close_to_tell": 1}, "mean_difference": 0.333, "mean_absolute_difference_as_percent_of_the_mean_size": 11.3, "mean_absolute_difference_in_changes_between_members_as_percent_of_their_mean_size": 23.1}}}, {"quantity": "log₁₀ K of exchange, with no outer waters", "methods_and_checks": ["Single points in def2-TZVPD and SMD water, with any CCSD(T) in a local approximation (DLPNO) and near its basis limit, on B3LYP-D4's structures and vibrations of the lowest forms that a learned potential proposed, at 25 °C. Each species' form was chosen by ωB97M-V, allowing for outer waters, and so needn't be its lowest without them, or in another method. We found too few measured constants of this sort to check it. As a rough guide, this is the check of our binding constants. Against 553 binding constants that were measured, or follow from measured constants, ωB97M-V's values with no outer waters were 9.3 powers of ten off on average (185% of their mean size), with a mean error of +9.3.", "The local approximation can err more for a metal's oxo ions than for other species. On seven such reactions it was within 0.04 eV of canonical CCSD(T) for four, and off by 1.0, 2.2 and 2.3 powers of ten for the rest, the last being for HMnO₄'s pKa with no outer waters, which it puts at −2.0 against the canonical −4.3 (about 50% off)."], "members": [{"member": "q = 0", "note": "[WO₂(OH)₂(H₂O)₂] + C₆H₆O₃ ⇌ [WO₂(C₆H₅O₃)(OH)(H₂O)] + 2 H₂O.", "ωB97M-V": 7.4, "PBE0-D3(BJ)": 7.9, "r²SCAN-D4": 7.5, "LC-ωPBE-D3(BJ)": 8.0, "CCSD(T)": 7.9}, {"member": "q = −1", "note": "[WO₃(OH)]⁻ + C₆H₆O₃ ⇌ [WO₂(C₆H₅O₃)(OH)₂]⁻.", "ωB97M-V": 3.0, "PBE0-D3(BJ)": 1.8, "r²SCAN-D4": 4.1, "LC-ωPBE-D3(BJ)": 2.9, "CCSD(T)": 2.6}, {"member": "q = −2", "note": "[WO₄]²⁻ + C₆H₆O₃ ⇌ [WO₃(C₆H₅O₃)(OH)]²⁻.", "ωB97M-V": -2.6, "PBE0-D3(BJ)": -3.8, "r²SCAN-D4": -1.1, "LC-ωPBE-D3(BJ)": -3.1, "CCSD(T)": -1.8}], "agreement": {"margin": 0.5, "all methods": {"on_each_member's_sign": {"agree": 3, "disagree": 0}, "on_each_pair's_order": {"agree": 3, "disagree": 0}}, "PBE0-D3(BJ) against ωB97M-V": {"on_each_member's_sign": {"agree": 3, "disagree": 0}, "on_each_pair's_order": {"agree": 3, "disagree": 0}, "mean_difference": -0.633, "mean_absolute_difference_as_percent_of_the_mean_size": 22.3, "mean_absolute_difference_in_changes_between_members_as_percent_of_their_mean_size": 17.0}, "r²SCAN-D4 against ωB97M-V": {"on_each_member's_sign": {"agree": 3, "disagree": 0}, "on_each_pair's_order": {"agree": 3, "disagree": 0}, "mean_difference": 0.9, "mean_absolute_difference_as_percent_of_the_mean_size": 20.8, "mean_absolute_difference_in_changes_between_members_as_percent_of_their_mean_size": 14.0}, "LC-ωPBE-D3(BJ) against ωB97M-V": {"on_each_member's_sign": {"agree": 3, "disagree": 0}, "on_each_pair's_order": {"agree": 3, "disagree": 0}, "mean_difference": 0.0, "mean_absolute_difference_as_percent_of_the_mean_size": 9.2, "mean_absolute_difference_in_changes_between_members_as_percent_of_their_mean_size": 11.0}, "CCSD(T) against ωB97M-V": {"on_each_member's_sign": {"agree": 3, "disagree": 0}, "on_each_pair's_order": {"agree": 3, "disagree": 0}, "mean_difference": 0.3, "mean_absolute_difference_as_percent_of_the_mean_size": 13.1, "mean_absolute_difference_in_changes_between_members_as_percent_of_their_mean_size": 12.0}}}, {"quantity": "the product's shortest bond from the centre to that ligand, in Å", "methods_and_checks": ["B3LYP-D4 in C-PCM water, with no outer waters. Each species' form was chosen by ωB97M-V, allowing for outer waters, and so needn't be its lowest without them, or in another method."], "members": [{"member": "q = 0", "note": "In [WO₂(C₆H₅O₃)(OH)(H₂O)].", "B3LYP-D4": 2.02}, {"member": "q = −1", "note": "In [WO₂(C₆H₅O₃)(OH)₂]⁻.", "B3LYP-D4": 2.127}, {"member": "q = −2", "note": "In [WO₃(C₆H₅O₃)(OH)]²⁻.", "B3LYP-D4": 2.193}]}]}